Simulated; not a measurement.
{"formula": "Li3MnU2Se6", "space_group": "C2/m", "property": "Bader charges", "method": {"name": "r²SCAN, with Bader's analysis of the density", "program": "our DFT code", "known_error": "In our tests on over 100 crystals, our DFT code's and VASP's mean charges of an element differed by 0.01 e in the median, and by about 0.3 e at most, in perchlorates, where our DFT code's match a calculation with all the electrons."}, "notes": ["A Bader charge is not an oxidation state: in a salt it's usually smaller, and in an alloy it also counts how the atoms share the space.", "Our own script averages the atoms' charges, and gives any maximum of the density on a bond between two like atoms of a non-metal or metalloid to those atoms.", "Electrons between the atoms, as in an electride, count as an atom's unless the density has a maximum there.", "The values leave out spin–orbit coupling.", "The remaining notes are on the crystal's structure and ground state.", "A partly filled 5f shell has several states in r²SCAN, and a calculation can end in one that is up to 0.1 eV per atom above the lowest, with another gap and another ranking of the magnetic orders.", "The ground state's moments on uranium are the spins alone, without the orbital moments that spin–orbit coupling brings. The real moments on uranium, and their order, may be quite different, or they may vanish.", "r²SCAN puts the filled 5f levels of uranium too high and the empty ones too low, which can close a gap.", "The ground state's band edges weren't searched for again with spin–orbit coupling, so its gap with that may be too wide. The ground state's two gaps alone don't show whether spin–orbit coupling has inverted the bands.", "Without a U, r²SCAN can turn an insulating sulfide or selenide with moments into a metal, as r²SCAN did GaV₄S₈ in our tests, though most such metals had no gap in HSE06 either.", "r²SCAN can give a metal moments that are too large, or that the real one lacks, and can choose the wrong order."], "values": {"mean_charges_e": {"Li": 0.91, "Mn": 1.19, "U": 1.91, "Se": -1.29}, "mean_basin_volumes_Å3": {"Li": 4.1, "Mn": 13.2, "U": 21.1, "Se": 34.6}}, "structure": {"cell": {"a": 7.044, "b": 12.037, "c": 6.908, "beta": 110.03}, "sites": [["Li", "2a", 0, 0, 0], ["Li", "4g", 0, 0.3359, 0], ["Mn", "2d", 0, 0.5, 0.5], ["U", "4h", 0, 0.1683, 0.5], ["Se", "4i", 0.2598, 0, 0.7473], ["Se", "8j", 0.2456, 0.3383, 0.7532]], "relaxed_in": "r²SCAN", "starting_structure": "a calculated one from the Alexandria database"}, "ground_state": {"method": "r²SCAN", "program": "our DFT code", "energy_above_hull_meV_per_atom": 12, "magnetic_order": "antiferromagnetic"}, "run_times": {"this_property": ["Our DFT code, r²SCAN single point with Bader charges (24 atoms, 160 k-points, spin-polarised): 7.5 min on 16 vCPUs (Intel Xeon)."]}}